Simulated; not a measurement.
{"formula": "Y3CuS2", "space_group": "Immm", "property": "band gap", "method": {"name": "HSE06, without phonons or spin–orbit coupling", "program": "dft", "known_error": "In our tests HSE06 left no gap in two magnets that are measured to have one of about 1 eV or more."}, "notes": ["The calculation keeps the crystal's symmetry, so it could miss a gap that needs orbitals or charges to order, or atoms to pair."], "caution": "Some of these results are doubtful; see the notes after them.", "values": {"band_gap_eV": 0.0}, "structure": {"cell": {"a": 3.853, "b": 5.6, "c": 12.161}, "sites": [["Y", "2a", 0, 0, 0], ["Y", "4i", 0, 0, 0.331], ["Cu", "2d", 0.5, 0, 0.5], ["S", "4j", 0.5, 0, 0.1668]], "relaxed_in": "r²SCAN", "starting_structure": "a calculated one from the Alexandria database"}, "ground_state": {"method": "r²SCAN", "program": "dft", "energy_above_hull_meV_per_atom": 62, "band_gap_eV": 0.0, "magnetic_order": "ferromagnetic", "kind_of_order_is_decided_in_this_method": false}, "notes_on_the_results": {"notes": ["Neither spin has a gap at the Fermi level in HSE06.", "HSE06's run for the gap ends with other moments than the ground state's: the net moment per formula unit goes from 0.34 to 0.72 μB.", "The remaining notes are on the crystal's structure and ground state.", "The magnetic order is undecided, since no order with opposed spins was tried. DFT often gives a metal weak moments that the real one lacks, so this one's may not be real."]}, "run_times": {"this_property": ["HSE06 single point with band energies (6 atoms, 135 k-points, bands at 9 k-points, spin-polarised): 50 s on 16 vCPUs (AMD EPYC).", "PBEsol+U single point (6 atoms, 32 k-points, spin-polarised): 6 s on 4 vCPUs (AMD EPYC).", "HSE06 single point (6 atoms, 135 k-points, spin-polarised): 62 s on 16 vCPUs (AMD EPYC).", "Together these used 30 vCPU-minutes."]}}